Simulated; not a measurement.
{"formula": "LaAsO4", "space_group": "I4_1/a", "property": "point defect", "of": {"defect": "Mg on La's site"}, "method": {"name": "r²SCAN supercell at one k-point, searched from several starting structures in PBEsol, corrected for its size, and set against HSE06's band edges", "program": "VASP 6.6.1, with our DFT code for the band edges and the permittivity, and pydefect 0.10.1 for the correction", "known_error": "Twenty-four acceptors' levels were 0.26 eV from measured ones on average, and mostly too deep, and localised holes were up to 0.8 eV too deep; formation energies were 0.5 eV off for Schottky and Frenkel pairs, nearly all in halides, and a like calculation of neutral oxygen vacancies was 0.8 eV off."}, "notes": ["Charges from +1 to −1 were calculated, in a supercell of 60 atoms whose images lie 10.1 Å apart. There, at one mean-value k-point, away from Γ, VASP relaxed twelve defect structures with PBEsol, and then, with r²SCAN, the best at each charge that the defect held. A relaxation stops, often at its first step in the second functional, once it is predicted to gain under 4 meV more in the first or 8 meV in the second, and that gain is counted. One that runs out of steps may have up to 50 meV left. The size correction (after Kumagai and Oba) uses a static permittivity of 12.6 to 15.5 by axis.", "The remaining notes are on the crystal's structure and ground state.", "A real form can lie above another if it is made at high pressure or temperature. DFT can also misrank two forms, as r²SCAN puts rutile above anatase, and hcp Co above bcc.", "The gap in r²SCAN is typically 20 to 30% too narrow, by our tests."], "caution": "Some of these results are doubtful; see the notes after them.", "values": {"host_band_gap_eV": 6.28, "stable_charges": [1, 0, -1], "transition_levels": [{"charges": "+1/0", "above_valence_band_eV": null, "below_conduction_band_eV": null}, {"charges": "0/-1", "above_valence_band_eV": 1.42, "below_conduction_band_eV": 4.86, "kind": "hole localised at the defect"}], "formation_energy_with_fermi_level_at_valence_band_top_eV": {"+1": 1.99, "0": 2.83, "-1": 4.25}, "formation_energy_with_fermi_level_in_mid_gap_eV": 1.11, "growth_for_these_energies": {"favours_the_defect": "most", "chemical_potentials_from_elements_at_0_K_eV": {"Mg": -5.41, "La": -9.2}, "in_equilibrium_with": ["O₂ gas at 1000 K and 1 bar", "solid Mg₂As₂O₇ from the Materials Project"]}, "unpaired_electrons": {"+1": 0, "0": 1, "-1": 0}, "capture_of_a_carrier": {"charge_before": 0, "captures": "electron", "zero_phonon_line_eV": 4.86, "relaxation_energy_eV": 1.28, "mean_phonon_energy_meV": 59, "huang_rhys_factor": 21.6, "classical_barrier_to_nonradiative_capture_eV": 2.5, "emission_peak_if_radiative_eV": 3.58, "emission_width_at_300_K_eV": 0.72}}, "structure": {"origin_choice": 2, "cell": {"a": 5.189, "c": 11.881}, "sites": [["La", "4a", 0, 0.25, 0.125], ["As", "4b", 0, 0.25, 0.625], ["O", "16f", 0.129, 0.0061, 0.7014]], "relaxed_in": "r²SCAN", "starting_structure": "a calculated one from the Materials Project"}, "ground_state": {"method": "r²SCAN", "program": "our DFT code", "energy_above_hull_meV_per_atom": 8, "magnetic_order": "none"}, "notes_on_the_results": {"notes": ["Aligned by the mean electrostatic potential, HSE06's valence-band top lies 0.80 eV below r²SCAN's, and its conduction-band bottom 0.52 eV above r²SCAN's, whose gap is 4.96 eV with the supercell's settings. Unless it is said below, a deep level stays put while those edges move, so its depth changes by that edge's shift.", "The level (+1/0) isn't settled, since if the localised hole comes out too deep, it comes out too near the valence band. The crossing (+1/−1) doesn't depend on that, and lies 1.13 eV above the valence-band top. At the level (0/−1) the hole is localised on a single O (one with 1 As, 1 La and 1 Mg neighbours). Its energy is taken from the orbital that it empties, in the distorted cell with that orbital filled, since r²SCAN would spread it out, and moves with the valence-band top from r²SCAN to HSE06.", "At a charge of −1, it has 6 O at 2.20 to 2.51 Å, where La had 8 O at 2.51 to 2.54 Å (of which 2 O are now 2.87 Å away), and lies 0.4 Å off the site. At a charge of +1, it has 6 O at 2.02 to 2.72 Å, where La had 8 O at 2.51 to 2.54 Å (of which 2 O are now 2.98 Å away), and lies 0.6 Å off the site, and one O atom has moved 1.1 Å off its site, and two O have formed a bond of 1.48 Å. At a charge of 0 the defect has the localised hole. 75% of its orbital is on one O, with 14% in all on two more O nearby. The first O's bond to As, of 1.70 Å, lengthens by 0.07 Å, its bond to Mg, of 2.49 Å, lengthens by 0.34 Å, and its bond to La, of 2.54 Å, lengthens by 0.16 Å.", "At a charge of 0 the defect can capture an electron from the conduction-band bottom, which frees 4.86 eV. The atoms then move, by 3.5 amu^½ Å in mass-weighted distance, and give 1.28 eV to phonons, so the emission peaks at 3.58 eV. Of that relaxation, 0.40 eV is the correction for the cell's size, mostly for the ions' polarisation beyond it. The motion and its forces are only those within the cell. By the forces that set off that motion, the phonons' mean energy is 59 meV, and so the Huang–Rhys factor is 22. That makes the band 0.65 eV wide at half its height in the cold, and 0.72 eV at 300 K. The two states' parabolas cross 2.5 eV up, which is the classical barrier to capture without light. Any error in HSE06's gap passes into these energies. Stiff modes rule the phonons' mean energy, so the Huang–Rhys factor is a lower bound. The electron is taken from its band's edge, though by this method it first traps itself in this crystal, by 1.19 eV, which would lower the zero-phonon line by as much. In our tests in GaN, this method's emission peaks were 0.15 to 0.9 eV too low.", "Much of the conduction-band bottom lies on La, whose 4f levels r²SCAN misplaces, so the defect's levels are less sure than usual.", "By this method a hole also traps itself in the perfect crystal, by 0.72 eV, so no more than the rest of its depth binds it to the defect.", "These numbers aren't settled, and are only for information. Counted from the valence-band top, the runs put the level (+1/0) at 0.83 eV.", "O₂ is taken as no richer than at 1000 K and 1 bar, and all else is at 0 K. With the Fermi level less than 2.03 eV below the conduction-band bottom its energy is below zero, so it would form until it had pushed the Fermi level back.", "The charge 0 is stable by only 0.29 eV, which is within this method's error, so it may not be stable at all. This Mg has no valence electron left to give once the defect's charge is −1, so at +1 the further holes are on the host's atoms. Only the nearest neighbours are listed, so longer bonds may be left out. HSE06 often makes so wide a gap too narrow, by a few tenths of an eV or, in the widest, by over 2 eV, so levels may lie further from one edge or both than is given, and one just inside the true gap may be missed. The edges' error also passes into the formation energies of charged states, and of those with a shallow or localised carrier.", "The remaining notes are on the crystal's structure and ground state.", "The crystal lies 8 meV per atom above another structure of this formula, one from the Materials Project in space group P2_1/c."]}, "run_times": {"this_property": ["Our DFT code, r²SCAN single point (12 atoms, 75 k-points): 8 s on 4 vCPUs (Intel Xeon).", "Our DFT code, HSE06 single point with band energies (12 atoms, 32 k-points, bands at 4 k-points): 36 s on 16 vCPUs (Intel Xeon).", "Our DFT code, r²SCAN single point with band energies (12 atoms, 128 k-points, bands at 4 k-points): 7 s on 4 vCPUs (Intel Xeon).", "Our DFT code, r²SCAN DFPT Γ-point phonons, permittivity and Born charges with their ground state (12 atoms, 75 k-points, further k-points of its own for the field's response): 13 s on 16 vCPUs (AMD EPYC).", "pydefect, finite-size charge corrections, 20 runs: 2 to 3 s each on 4 vCPUs (AMD EPYC), summing to 50 s.", "Its runs, timed or not, include those on the perfect crystal, and any on an element, but not those behind its hull of competing phases."]}}